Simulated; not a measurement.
{"formula": "Ba2Cr2Ti4O13", "space_group": "C2/m", "property": "refractive index and optical absorption", "method": {"name": "r²SCAN+U by independent particles, moved to HSE06's gap, without excitons, local fields, phonons or spin–orbit coupling", "program": "dft", "known_error": "We have no test on magnets, and in our tests on 54 other crystals with direct gaps over 1.2 eV, it missed the refractive index measured below the gap by 3% on average."}, "notes": ["In a magnet one shift for all transitions is crude, and those within an ion's own shell, which colour many such crystals, are missing.", "The onsets share the error of HSE06's gap. In our tests on 44 magnetic insulators of 3d metals, HSE06 missed the measured gap, mostly an edge of absorption, by 0.7 eV on average, and was usually too wide.", "The remaining notes are on the crystal's structure and ground state.", "In our tests on oxides, the gap in r²SCAN with a U missed measured ones by 0.5 eV on average, and was about as often too wide as too narrow.", "r²SCAN+U can choose the wrong magnetic order, or give one to a crystal that really has none."], "values": {"refractive_index_at_long_wavelengths": 2.12, "electronic_permittivity": 4.5, "refractive_index_at_589_nm": 2.18, "refractive_index_at_589_nm_by_polarisation": {"at 3° from b": 2.14, "at 3° from a": 2.14, "perpendicular to the ab plane": 2.27}, "birefringence_at_long_wavelengths": 0.119, "birefringence_at_589_nm": 0.132, "abbe_number": 25, "onset_of_direct_absorption_at_1_per_μm_eV": 3.96, "onset_above_band_gap_eV": 0.32, "onset_of_direct_absorption_at_10_per_μm_eV": 4.39, "direct_absorption_at_589_nm_per_μm": 0, "efficiency_of_an_ideal_solar_cell_0.5_μm_thick_by_direct_absorption_percent": 0.2}, "structure": {"cell": {"a": 14.934, "b": 3.912, "c": 9.143, "beta": 98.17}, "sites": [["Ba", "4i", 0.4472, 0, 0.228], ["Cr", "4i", 0.2437, 0, 0.7592], ["Ti", "4i", 0.1245, 0, 0.0876], ["Ti", "4i", 0.1665, 0, 0.4364], ["O", "2a", 0, 0, 0], ["O", "4i", 0.0686, 0, 0.3009], ["O", "4i", 0.1297, 0, 0.6176], ["O", "4i", 0.1697, 0, 0.9169], ["O", "4i", 0.2385, 0, 0.2441], ["O", "4i", 0.3009, 0, 0.5715], ["O", "4i", 0.3666, 0, 0.8841]], "relaxed_in": "r²SCAN+U (U = 1 eV on Cr and 1.4 eV on Ti)", "starting_structure": "a calculated one from the Materials Project"}, "ground_state": {"method": "r²SCAN+U", "program": "dft", "energy_above_hull_meV_per_atom": 1, "magnetic_order": "antiferromagnetic"}, "notes_on_the_results": {"notes": ["Every transition is moved up by 1.18 eV, which makes the least direct gap 3.66 eV, as in HSE06. The band gap in HSE06 is 3.63 eV, and without phonons nothing is absorbed between the two.", "The transition across r²SCAN+U's least direct gap is forbidden or nearly so: its Kane energy 2|p|²/m is under 0.01 eV. The first transition at that point whose mean Kane energy is 1 eV or more lies 2.03 eV higher.", "Direct absorption that is under 1 per μm, but can still matter in a thick piece, begins at the least direct gap of 3.66 eV.", "Some polarisation reaches 1 per μm at 3.93 eV, and at 4.14 eV all of them do, a spread of 0.20 eV. The first polarisation lies at 37° from c and the last at 11° from c, 47° apart.", "Up to 11 eV, the mean ε₂, smoothed, has peaks of 1.8 at 4.6 eV, 5.7 at 6.2 eV and 5.5 at 8.7 eV."]}, "run_times": {"this_property": ["HSE06 single point with band energies (42 atoms, 18 k-points, bands at 7 k-points, spin-polarised): 77 s on 32 vCPUs (AMD EPYC).", "r²SCAN+U single point with independent-particle optics, 2 runs (42 atoms, 72 k-points, spin-polarised): 3.1 min (1 k-point for the optics, 138 empty bands) and 1.9 h (197 empty bands) on 16 vCPUs (AMD EPYC).", "Together these used 32 vCPU-hours."]}}